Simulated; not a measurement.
{"formula": "LiYBr4", "space_group": "P2/m", "property": "band gap", "method": {"name": "HSE06, without phonons or spin–orbit coupling, but for the values that name the coupling", "program": "dft"}, "values": {"band_gap_eV": 4.11, "gap_type": "direct", "valence_top_at": "Γ", "conduction_bottom_at": "Γ", "least_direct_gap_eV": 4.11, "band_gap_with_spin_orbit_eV": 4.02}, "structure": {"cell": {"a": 6.85, "b": 4.059, "c": 6.648, "beta": 109.03}, "sites": [["Li", "1a", 0, 0, 0], ["Y", "1e", 0.5, 0.5, 0], ["Br", "2m", 0.255, 0, 0.7447], ["Br", "2n", 0.2371, 0.5, 0.2353]], "relaxed_in": "r²SCAN+rVV10", "starting_structure": "a calculated one from the Alexandria database"}, "ground_state": {"method": "r²SCAN+rVV10", "program": "dft", "energy_above_hull_meV_per_atom": 15, "band_gap_eV": 3.38, "magnetic_order": "none"}, "notes_on_the_results": {"notes": ["The gap with spin–orbit coupling is HSE06's, less the 0.09 eV that the coupling takes from the gap in r²SCAN on this structure."], "on_the_method": {"known_error": "In our tests on ten ionic halides to which it gave 4 to 6 eV, HSE06 was 1.1 to 2.6 eV narrower than the measured band gap."}}, "run_times": {"this_property": ["HSE06 single point with band energies (6 atoms, 45 k-points, bands at 7 k-points): 10 s on 16 vCPUs (Intel Xeon).", "r²SCAN single point, 2 runs (6 atoms): 5 s (54 k-points) and 7 s (240 k-points) on 4 vCPUs (AMD EPYC).", "r²SCAN single point with band energies, 2 runs (6 atoms, 54 k-points): 7 s (bands at 120 k-points) and 7 s (bands at 13 k-points) on 4 vCPUs.", "r²SCAN+SOC single point with band energies (6 atoms, 54 k-points, with a search for the band edges over many further k-points): 9 s on 16 vCPUs (Intel Xeon).", "Together these used 6.8 vCPU-minutes.", "Of these, the runs added for a study of the band edges with spin–orbit coupling (methods run: r²SCAN, r²SCAN+SOC) used 4.1 vCPU-minutes.", "A calculation may also rest on runs that weren't added for it."]}}